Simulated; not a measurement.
{"series": "ZrO2, in a cell of 32 formula units, as a (101) film", "what_changes": "the strain", "about": "These values are gathered from the members' own records, and the series may have further members that aren't given here. A pair of members is compared in the methods that have both. The methods disagree on it if two put it in opposite orders, each by more than any stated margin, and it's otherwise too close to tell if one is within that margin. Signs are counted likewise. A percentage is null where the mean size is within the margin. Agreement between methods doesn't show that they're right.", "quantities": [{"quantity": "the monoclinic (P2₁/c) phase's energy over that of the polar phase in the film's named orientation, in meV per formula unit", "methods_and_checks": ["DFT, from structures that the learned potential PET-MAD proposed. Each semilocal functional has its own relaxations, and any other method is a single point on those of r²SCAN+rVV10. A film is a bulk cell, strained from its own composition's stress-free polar phase. This phase takes its lowest orientation on that plane in r²SCAN+rVV10, while the polar one that it's set against isn't turned. The other methods mostly keep that orientation, which needn't be their lowest. The nearest checks against measurements follow, for r²SCAN+rVV10. The tetragonal phase's energy over the monoclinic's at 0 K, against the heats of that change in hot HfO2 and ZrO2: 28% too high on 2 values (mark 30%); the change is 98% off. This missed our marks. Whether the dopants with which one lab found a high remanent polarisation (Y, La, Sr, Ba, Nd, Sm and Er) favour polar over monoclinic HfO2, at 6.25%, more than those with a low one (Al, Ga, In, Mg, Co and Ni): 42 of 42 pairs go the right way. This met our marks. The order within either group wasn't tested. Which way HfO2's phases move with more Y, Sr, Ba, Mg or Ce, against experiment: 5 of 6 go the right way. This met our marks. The wrong one is Mg's."], "members": [{"member": "-3%", "note": "Its own record lists a doubt. The cell that is listed as the monoclinic phase is strongly distorted, and lies 39% of the way to the tetragonal phase.", "r²SCAN": -19.0, "PBEsol": -10.6, "LDA": 3.6, "HSE06": -33.0}, {"member": "-2%", "note": "Its own record lists a doubt. The cell that is listed as the monoclinic phase is strongly distorted, and lies 40% of the way to the tetragonal phase.", "r²SCAN": 13.2, "PBEsol": 23.2, "LDA": 41.1, "HSE06": 0.0}, {"member": "-1%", "note": "Its own record lists a doubt. The cell that is listed as the monoclinic phase is strongly distorted, and lies 42% of the way to the tetragonal phase. In LDA, the monoclinic phase distorted past our own limits for counting it as that phase.", "r²SCAN": 38.1, "PBEsol": 50.3, "HSE06": 25.9}, {"member": "0%", "r²SCAN+rVV10": 85.2, "r²SCAN": 86.3, "PBEsol": 77.7, "LDA": 83.1, "HSE06": 92.5}, {"member": "1%", "r²SCAN+rVV10": 76.6, "r²SCAN": 74.4, "PBEsol": 67.2, "LDA": 75.4, "HSE06": 77.1}, {"member": "2%", "r²SCAN+rVV10": 14.2, "r²SCAN": 11.2, "PBEsol": 7.6, "LDA": 13.2, "HSE06": 7.5}, {"member": "3%", "r²SCAN+rVV10": -53.5, "r²SCAN": -56.1, "PBEsol": -59.5, "LDA": -55.7, "HSE06": -62.2}]}, {"quantity": "the tetragonal (P4₂/nmc) phase's energy over that of the polar phase in the film's named orientation, in meV per formula unit", "methods_and_checks": ["DFT, from structures that the learned potential PET-MAD proposed. Each semilocal functional has its own relaxations, and any other method is a single point on those of r²SCAN+rVV10. A film is a bulk cell, strained from its own composition's stress-free polar phase. This phase takes its lowest orientation on that plane in r²SCAN+rVV10, while the polar one that it's set against isn't turned. The other methods mostly keep that orientation, which needn't be their lowest. The nearest checks against measurements follow, for r²SCAN+rVV10. The tetragonal phase's energy over the monoclinic's at 0 K, against the heats of that change in hot HfO2 and ZrO2: 28% too high on 2 values (mark 30%); the change is 98% off. This missed our marks. Whether the dopants with which one lab found a high remanent polarisation (Y, La, Sr, Ba, Nd, Sm and Er) favour polar over monoclinic HfO2, at 6.25%, more than those with a low one (Al, Ga, In, Mg, Co and Ni): 42 of 42 pairs go the right way. This met our marks. The order within either group wasn't tested. Which way HfO2's phases move with more Y, Sr, Ba, Mg or Ce, against experiment: 5 of 6 go the right way. This met our marks. The wrong one is Mg's."], "members": [{"member": "-3%", "r²SCAN+rVV10": 19.8, "r²SCAN": 22.1, "PBEsol": 17.3, "LDA": -0.2, "HSE06": 20.2}, {"member": "-2%", "r²SCAN+rVV10": 25.8, "r²SCAN": 29.0, "PBEsol": 23.7, "LDA": 6.0, "HSE06": 28.0}, {"member": "-1%", "r²SCAN+rVV10": 28.5, "r²SCAN": 32.0, "PBEsol": 27.0, "LDA": 10.1, "HSE06": 31.9}, {"member": "0%", "r²SCAN+rVV10": 28.1, "r²SCAN": 31.5, "PBEsol": 27.2, "LDA": 11.9, "HSE06": 32.4}, {"member": "1%", "r²SCAN+rVV10": 24.3, "r²SCAN": 27.1, "PBEsol": 24.0, "LDA": 11.1, "HSE06": 28.8}, {"member": "2%", "r²SCAN+rVV10": 16.8, "r²SCAN": 18.6, "PBEsol": 16.6, "LDA": 6.9, "HSE06": 20.5}, {"member": "3%", "note": "Its own record lists a doubt. The cell that is listed as tetragonal is so only on average. It has distorted with the cell's own period, and only 50% of the Hf and Zr that could have eight bonds keep them. An undistorted tetragonal phase would lie higher.", "r²SCAN+rVV10": 1.4, "r²SCAN": 0.2, "PBEsol": -2.7, "LDA": -6.9, "HSE06": -0.2}], "agreement": {"margin": 2.0, "all methods": {"on_each_member's_sign": {"agree": 5, "disagree": 0, "too_close_to_tell": 2}, "on_each_pair's_order": {"agree": 15, "disagree": 1, "too_close_to_tell": 5}}, "r²SCAN against r²SCAN+rVV10": {"on_each_member's_sign": {"agree": 6, "disagree": 0, "too_close_to_tell": 1}, "on_each_pair's_order": {"agree": 19, "disagree": 0, "too_close_to_tell": 2}, "mean_difference": 2.26, "mean_absolute_difference_as_percent_of_the_mean_size": 12.6, "mean_absolute_difference_in_changes_between_members_as_percent_of_their_mean_size": 16.6}, "PBEsol against r²SCAN+rVV10": {"on_each_member's_sign": {"agree": 6, "disagree": 0, "too_close_to_tell": 1}, "on_each_pair's_order": {"agree": 18, "disagree": 0, "too_close_to_tell": 3}, "mean_difference": -1.66, "mean_absolute_difference_as_percent_of_the_mean_size": 8.0, "mean_absolute_difference_in_changes_between_members_as_percent_of_their_mean_size": 15.7}, "LDA against r²SCAN+rVV10": {"on_each_member's_sign": {"agree": 5, "disagree": 0, "too_close_to_tell": 2}, "on_each_pair's_order": {"agree": 15, "disagree": 1, "too_close_to_tell": 5}, "mean_difference": -15.1, "mean_absolute_difference_as_percent_of_the_mean_size": 73.1, "mean_absolute_difference_in_changes_between_members_as_percent_of_their_mean_size": 54.7}, "HSE06 against r²SCAN+rVV10": {"on_each_member's_sign": {"agree": 6, "disagree": 0, "too_close_to_tell": 1}, "on_each_pair's_order": {"agree": 18, "disagree": 0, "too_close_to_tell": 3}, "mean_difference": 2.41, "mean_absolute_difference_as_percent_of_the_mean_size": 13.9, "mean_absolute_difference_in_changes_between_members_as_percent_of_their_mean_size": 25.1}}}, {"quantity": "the best-oriented polar phase's energy over that of the polar phase in the film's named orientation, in meV per formula unit", "methods_and_checks": ["DFT, from structures that the learned potential PET-MAD proposed. Each semilocal functional has its own relaxations, and any other method is a single point on those of r²SCAN+rVV10. A film is a bulk cell, strained from its own composition's stress-free polar phase. This phase takes its lowest orientation on that plane in r²SCAN+rVV10, while the polar one that it's set against isn't turned. The other methods mostly keep that orientation, which needn't be their lowest. The nearest checks against measurements follow, for r²SCAN+rVV10. The tetragonal phase's energy over the monoclinic's at 0 K, against the heats of that change in hot HfO2 and ZrO2: 28% too high on 2 values (mark 30%); the change is 98% off. This missed our marks. Whether the dopants with which one lab found a high remanent polarisation (Y, La, Sr, Ba, Nd, Sm and Er) favour polar over monoclinic HfO2, at 6.25%, more than those with a low one (Al, Ga, In, Mg, Co and Ni): 42 of 42 pairs go the right way. This met our marks. The order within either group wasn't tested. Which way HfO2's phases move with more Y, Sr, Ba, Mg or Ce, against experiment: 5 of 6 go the right way. This met our marks. The wrong one is Mg's."], "members": [{"member": "-3%", "r²SCAN+rVV10": 0.0, "r²SCAN": 0.0, "PBEsol": 0.0, "LDA": 0.0, "HSE06": 0.0}, {"member": "-2%", "r²SCAN+rVV10": 0.0, "r²SCAN": 0.0, "PBEsol": 0.0, "LDA": 0.0, "HSE06": 0.0}, {"member": "-1%", "r²SCAN+rVV10": 0.0, "r²SCAN": 0.0, "PBEsol": 0.0, "LDA": 0.0, "HSE06": 0.0}, {"member": "0%", "r²SCAN+rVV10": 0.0, "r²SCAN": 0.0, "PBEsol": 0.0, "LDA": 0.0, "HSE06": 0.0}, {"member": "1%", "r²SCAN+rVV10": -0.4, "r²SCAN": -0.4, "PBEsol": -0.2, "LDA": 0.0, "HSE06": -0.6}, {"member": "2%", "r²SCAN+rVV10": 0.0, "r²SCAN": 0.0, "PBEsol": 0.0, "LDA": 0.0, "HSE06": 0.0}, {"member": "3%", "r²SCAN+rVV10": 0.0, "r²SCAN": 0.0, "PBEsol": 0.0, "LDA": 0.0, "HSE06": -0.1}], "agreement": {"margin": 2.0, "all methods": {"on_each_member's_sign": {"agree": 0, "disagree": 0, "too_close_to_tell": 7}, "on_each_pair's_order": {"agree": 0, "disagree": 0, "too_close_to_tell": 21}}, "r²SCAN against r²SCAN+rVV10": {"on_each_member's_sign": {"agree": 0, "disagree": 0, "too_close_to_tell": 7}, "on_each_pair's_order": {"agree": 0, "disagree": 0, "too_close_to_tell": 21}, "mean_difference": 0.0, "mean_absolute_difference_as_percent_of_the_mean_size": null, "mean_absolute_difference_in_changes_between_members_as_percent_of_their_mean_size": null}, "PBEsol against r²SCAN+rVV10": {"on_each_member's_sign": {"agree": 0, "disagree": 0, "too_close_to_tell": 7}, "on_each_pair's_order": {"agree": 0, "disagree": 0, "too_close_to_tell": 21}, "mean_difference": 0.0286, "mean_absolute_difference_as_percent_of_the_mean_size": null, "mean_absolute_difference_in_changes_between_members_as_percent_of_their_mean_size": null}, "LDA against r²SCAN+rVV10": {"on_each_member's_sign": {"agree": 0, "disagree": 0, "too_close_to_tell": 7}, "on_each_pair's_order": {"agree": 0, "disagree": 0, "too_close_to_tell": 21}, "mean_difference": 0.0571, "mean_absolute_difference_as_percent_of_the_mean_size": null, "mean_absolute_difference_in_changes_between_members_as_percent_of_their_mean_size": null}, "HSE06 against r²SCAN+rVV10": {"on_each_member's_sign": {"agree": 0, "disagree": 0, "too_close_to_tell": 7}, "on_each_pair's_order": {"agree": 0, "disagree": 0, "too_close_to_tell": 21}, "mean_difference": -0.0429, "mean_absolute_difference_as_percent_of_the_mean_size": null, "mean_absolute_difference_in_changes_between_members_as_percent_of_their_mean_size": null}}}, {"quantity": "the polar phase's gap, in eV", "methods_and_checks": ["DFT, from structures that the learned potential PET-MAD proposed. Each semilocal functional has its own relaxations, and any other method is a single point on those of r²SCAN+rVV10. A film is a bulk cell, strained from its own composition's stress-free polar phase. The gap counts a defect's level. The nearest checks against measurements follow. The HSE06 gap, against a film of Hf0.5Zr0.5O2: 6% too high on 1 value (mark 10%). This met our marks."], "members": [{"member": "-3%", "r²SCAN+rVV10": 4.4, "r²SCAN": 4.39, "PBEsol": 3.85, "LDA": 3.88, "HSE06": 5.52}, {"member": "-2%", "r²SCAN+rVV10": 4.4, "r²SCAN": 4.4, "PBEsol": 3.85, "LDA": 3.89, "HSE06": 5.52}, {"member": "-1%", "r²SCAN+rVV10": 4.4, "r²SCAN": 4.4, "PBEsol": 3.86, "LDA": 3.89, "HSE06": 5.52}, {"member": "0%", "r²SCAN+rVV10": 4.4, "r²SCAN": 4.4, "PBEsol": 3.87, "LDA": 3.9, "HSE06": 5.52}, {"member": "1%", "r²SCAN+rVV10": 4.4, "r²SCAN": 4.41, "PBEsol": 3.88, "LDA": 3.9, "HSE06": 5.52}, {"member": "2%", "r²SCAN+rVV10": 4.34, "r²SCAN": 4.36, "PBEsol": 3.81, "LDA": 3.82, "HSE06": 5.48}, {"member": "3%", "r²SCAN+rVV10": 4.28, "r²SCAN": 4.34, "PBEsol": 3.75, "LDA": 3.74, "HSE06": 5.41}], "agreement": {"margin": 0.03, "all methods": {"on_each_member's_sign": {"agree": 7, "disagree": 0}, "on_each_pair's_order": {"agree": 9, "disagree": 0, "too_close_to_tell": 12}}, "r²SCAN against r²SCAN+rVV10": {"on_each_member's_sign": {"agree": 7, "disagree": 0}, "on_each_pair's_order": {"agree": 9, "disagree": 0, "too_close_to_tell": 12}, "mean_difference": 0.0114, "mean_absolute_difference_as_percent_of_the_mean_size": 0.3}, "PBEsol against r²SCAN+rVV10": {"on_each_member's_sign": {"agree": 7, "disagree": 0}, "on_each_pair's_order": {"agree": 11, "disagree": 0, "too_close_to_tell": 10}, "mean_difference": -0.536, "mean_absolute_difference_as_percent_of_the_mean_size": 12.2, "mean_absolute_difference_in_changes_between_members_as_percent_of_their_mean_size": 29.2}, "LDA against r²SCAN+rVV10": {"on_each_member's_sign": {"agree": 7, "disagree": 0}, "on_each_pair's_order": {"agree": 11, "disagree": 0, "too_close_to_tell": 10}, "mean_difference": -0.514, "mean_absolute_difference_as_percent_of_the_mean_size": 11.8, "mean_absolute_difference_in_changes_between_members_as_percent_of_their_mean_size": 35.4}, "HSE06 against r²SCAN+rVV10": {"on_each_member's_sign": {"agree": 7, "disagree": 0}, "on_each_pair's_order": {"agree": 11, "disagree": 0, "too_close_to_tell": 10}, "mean_difference": 1.12, "mean_absolute_difference_as_percent_of_the_mean_size": 25.7, "mean_absolute_difference_in_changes_between_members_as_percent_of_their_mean_size": 16.7}}}, {"quantity": "the barrier to uniform reversal by the tetragonal structure, in meV per formula unit", "methods_and_checks": ["DFT, from structures that the learned potential PET-MAD proposed. Each semilocal functional has its own relaxations, and any other method is a single point on those of r²SCAN+rVV10. A film is a bulk cell, strained from its own composition's stress-free polar phase. A barrier is its top over the starting state, so it leaves out the larger climb from any lower structure on the way. Barriers have no measured values. The nearest checks against measurements follow, for r²SCAN+rVV10. The steepest slope of a uniform reversal's energy against its polarisation, on the route where it's least, against the coercive fields along c of (111) HfO2 films with Ce, Y or Zr: 7.7 times as large on 5 values (mark 50%). This missed our marks. Films switch by nuclei and moving walls."], "members": [{"member": "-3%", "note": "Its own record lists a doubt. In r²SCAN the band by the tetragonal structure falls into another phase, and has its top between two forms of that, so its top (23.4 meV per formula unit) isn't counted as this route's barrier.", "r²SCAN+rVV10": 29.1, "PBEsol": 26.7, "LDA": 34.3, "HSE06": 20.2}, {"member": "-2%", "note": "Its own record lists a doubt. In r²SCAN the band by the tetragonal structure settled on another way than in r²SCAN+rVV10, so its top (37.7 meV per formula unit) isn't counted as this route's barrier.", "r²SCAN+rVV10": 44.1, "PBEsol": 42.3, "LDA": 41.4, "HSE06": 37.5}, {"member": "-1%", "r²SCAN+rVV10": 46.3, "r²SCAN": 44.1, "PBEsol": 44.9, "LDA": 42.8, "HSE06": 42.7}, {"member": "0%", "r²SCAN+rVV10": 43.5, "r²SCAN": 42.0, "PBEsol": 42.7, "LDA": 40.2, "HSE06": 41.5}, {"member": "1%", "r²SCAN+rVV10": 37.0, "r²SCAN": 35.6, "PBEsol": 36.6, "LDA": 34.5, "HSE06": 35.7}, {"member": "2%", "r²SCAN+rVV10": 26.4, "r²SCAN": 24.0, "PBEsol": 26.1, "LDA": 25.4, "HSE06": 23.8}, {"member": "3%", "note": "Its own record lists a doubt. In r²SCAN the band by the tetragonal structure falls into another phase, and has its top between two forms of that, so its top (3.0 meV per formula unit) isn't counted as this route's barrier.", "r²SCAN+rVV10": 8.4, "PBEsol": 7.7, "LDA": 12.3, "HSE06": 2.0}], "agreement": {"margin": 2.0, "all methods": {"on_each_member's_sign": {"agree": 6, "disagree": 0, "too_close_to_tell": 1}, "on_each_pair's_order": {"agree": 15, "disagree": 1, "too_close_to_tell": 5}}, "PBEsol against r²SCAN+rVV10": {"on_each_member's_sign": {"agree": 7, "disagree": 0}, "on_each_pair's_order": {"agree": 19, "disagree": 0, "too_close_to_tell": 2}, "mean_difference": -1.11, "mean_absolute_difference_as_percent_of_the_mean_size": 3.3, "mean_absolute_difference_in_changes_between_members_as_percent_of_their_mean_size": 6.0}, "LDA against r²SCAN+rVV10": {"on_each_member's_sign": {"agree": 7, "disagree": 0}, "on_each_pair's_order": {"agree": 18, "disagree": 0, "too_close_to_tell": 3}, "mean_difference": -0.557, "mean_absolute_difference_as_percent_of_the_mean_size": 9.4, "mean_absolute_difference_in_changes_between_members_as_percent_of_their_mean_size": 25.8}, "HSE06 against r²SCAN+rVV10": {"on_each_member's_sign": {"agree": 6, "disagree": 0, "too_close_to_tell": 1}, "on_each_pair's_order": {"agree": 17, "disagree": 1, "too_close_to_tell": 3}, "mean_difference": -4.49, "mean_absolute_difference_as_percent_of_the_mean_size": 13.4, "mean_absolute_difference_in_changes_between_members_as_percent_of_their_mean_size": 21.9}, "r²SCAN against r²SCAN+rVV10": {"on_each_member's_sign": {"agree": 4, "disagree": 0}, "on_each_pair's_order": {"agree": 6, "disagree": 0}, "mean_difference": -1.87, "mean_absolute_difference_as_percent_of_the_mean_size": 4.9, "mean_absolute_difference_in_changes_between_members_as_percent_of_their_mean_size": 5.6}}}, {"quantity": "the barrier to uniform reversal across the cation planes, in meV per formula unit", "methods_and_checks": ["DFT, from structures that the learned potential PET-MAD proposed. Each semilocal functional has its own relaxations, and any other method is a single point on those of r²SCAN+rVV10. A film is a bulk cell, strained from its own composition's stress-free polar phase. A barrier is its top over the starting state, so it leaves out the larger climb from any lower structure on the way. Barriers have no measured values. The nearest checks against measurements follow, for r²SCAN+rVV10. The steepest slope of a uniform reversal's energy against its polarisation, on the route where it's least, against the coercive fields along c of (111) HfO2 films with Ce, Y or Zr: 7.7 times as large on 5 values (mark 50%). This missed our marks. Films switch by nuclei and moving walls."], "members": [{"member": "-3%", "r²SCAN+rVV10": 92.6, "r²SCAN": 106.8, "PBEsol": 99.5, "LDA": 93.0, "HSE06": 127.8}, {"member": "-2%", "r²SCAN+rVV10": 107.0, "r²SCAN": 121.1, "PBEsol": 113.7, "LDA": 108.2, "HSE06": 142.5}, {"member": "-1%", "r²SCAN+rVV10": 121.2, "r²SCAN": 134.9, "PBEsol": 127.4, "LDA": 123.0, "HSE06": 156.7}, {"member": "0%", "r²SCAN+rVV10": 135.2, "r²SCAN": 148.4, "PBEsol": 140.6, "LDA": 137.5, "HSE06": 170.3}, {"member": "1%", "r²SCAN+rVV10": 148.9, "r²SCAN": 161.6, "PBEsol": 153.3, "LDA": 151.5, "HSE06": 183.4}, {"member": "2%", "r²SCAN+rVV10": 162.6, "r²SCAN": 175.0, "PBEsol": 165.7, "LDA": 165.1, "HSE06": 196.8}, {"member": "3%", "r²SCAN+rVV10": 177.5, "r²SCAN": 191.0, "PBEsol": 179.2, "LDA": 178.8, "HSE06": 212.7}], "agreement": {"margin": 2.0, "all methods": {"on_each_member's_sign": {"agree": 7, "disagree": 0}, "on_each_pair's_order": {"agree": 21, "disagree": 0}}, "r²SCAN against r²SCAN+rVV10": {"on_each_member's_sign": {"agree": 7, "disagree": 0}, "on_each_pair's_order": {"agree": 21, "disagree": 0}, "mean_difference": 13.4, "mean_absolute_difference_as_percent_of_the_mean_size": 9.9, "mean_absolute_difference_in_changes_between_members_as_percent_of_their_mean_size": 2.2}, "PBEsol against r²SCAN+rVV10": {"on_each_member's_sign": {"agree": 7, "disagree": 0}, "on_each_pair's_order": {"agree": 21, "disagree": 0}, "mean_difference": 4.91, "mean_absolute_difference_as_percent_of_the_mean_size": 3.6, "mean_absolute_difference_in_changes_between_members_as_percent_of_their_mean_size": 6.3}, "LDA against r²SCAN+rVV10": {"on_each_member's_sign": {"agree": 7, "disagree": 0}, "on_each_pair's_order": {"agree": 21, "disagree": 0}, "mean_difference": 1.73, "mean_absolute_difference_as_percent_of_the_mean_size": 1.3, "mean_absolute_difference_in_changes_between_members_as_percent_of_their_mean_size": 2.6}, "HSE06 against r²SCAN+rVV10": {"on_each_member's_sign": {"agree": 7, "disagree": 0}, "on_each_pair's_order": {"agree": 21, "disagree": 0}, "mean_difference": 35.0, "mean_absolute_difference_as_percent_of_the_mean_size": 25.9, "mean_absolute_difference_in_changes_between_members_as_percent_of_their_mean_size": 1.5}}}, {"quantity": "the barrier on the lowest free path found, in meV per formula unit", "methods_and_checks": ["DFT, from structures that the learned potential PET-MAD proposed. Each semilocal functional has its own relaxations, and any other method is a single point on those of r²SCAN+rVV10. A film is a bulk cell, strained from its own composition's stress-free polar phase. A barrier is its top over the starting state, so it leaves out the larger climb from any lower structure on the way. On a free path the rows of atoms needn't reverse in step, so its barrier depends on the cell's size. The main method is r²SCAN+rVV10. The other methods have only the saddle that is highest in the main one. Barriers have no measured values. The nearest checks against measurements follow, for r²SCAN+rVV10. The steepest slope of a uniform reversal's energy against its polarisation, on the route where it's least, against the coercive fields along c of (111) HfO2 films with Ce, Y or Zr: 7.7 times as large on 5 values (mark 50%). This missed our marks. Films switch by nuclei and moving walls."], "members": [{"member": "-3%", "note": "Its own record lists a doubt. On the free path HSE06 has only a point at the r²SCAN+rVV10 top, and is much lower there. Its own top may lie elsewhere on that path and be higher.", "r²SCAN+rVV10": 29.0, "r²SCAN": 18.5, "PBEsol": 26.6, "LDA": 32.6, "HSE06": 10.9}, {"member": "-2%", "r²SCAN+rVV10": 40.0, "PBEsol": 41.6, "LDA": 40.4}, {"member": "-1%", "note": "Its rows are in step at its top.", "r²SCAN+rVV10": 46.1, "r²SCAN": 44.0, "PBEsol": 44.7, "LDA": 42.5}, {"member": "0%", "note": "Its rows are in step at its top.", "r²SCAN+rVV10": 43.5, "r²SCAN": 42.0, "PBEsol": 42.7, "LDA": 39.7, "HSE06": 41.3}, {"member": "1%", "note": "Its rows are in step at its top.", "r²SCAN+rVV10": 36.8, "r²SCAN": 35.5, "PBEsol": 36.4, "LDA": 34.2, "HSE06": 35.3}, {"member": "2%", "note": "Its rows are in step at its top.", "r²SCAN+rVV10": 25.9, "r²SCAN": 23.6, "PBEsol": 25.5, "LDA": 24.5, "HSE06": 23.3}, {"member": "3%", "note": "Its own record lists a doubt. In r²SCAN and PBEsol no saddle was found near the free path's top, so it has no value there. The structure found as the free path's top lies no higher than an end of its path in HSE06 (-2.1 meV per formula unit), so it's no top there, and isn't given as a barrier.", "r²SCAN+rVV10": 7.2, "LDA": 10.0}]}, {"quantity": "the polarisation that reverses by the tetragonal structure, in μC/cm²", "methods_and_checks": ["DFT, from structures that the learned potential PET-MAD proposed. Each semilocal functional has its own relaxations, and any other method is a single point on those of r²SCAN+rVV10. A film is a bulk cell, strained from its own composition's stress-free polar phase. The nearest checks against measurements follow, for r²SCAN+rVV10. The polarisation by the tetragonal route, against spontaneous ones inferred from Y-doped HfO2 films: 12% off on 3 values (mark 20%). This met our marks. That polarisation, against √3 times the remanent one of (111) HfO2 films with Ce, Y or Zr: 2.1 times as large on 5 values (mark 20%); the changes are 46% off; 2 of 2 go the right way. This missed our marks. A remanent value counts only the part of a film that is polar and switches."], "members": [{"member": "-3%", "r²SCAN+rVV10": 60.7, "r²SCAN": 58.5, "PBEsol": 61.2, "LDA": 63.3}, {"member": "-2%", "r²SCAN+rVV10": 58.5, "r²SCAN": 56.4, "PBEsol": 59.1, "LDA": 61.1}, {"member": "-1%", "r²SCAN+rVV10": 56.2, "PBEsol": 56.9, "LDA": 58.8}, {"member": "0%", "r²SCAN+rVV10": 53.8, "r²SCAN": 51.7, "PBEsol": 54.5, "LDA": 56.4}, {"member": "1%", "r²SCAN+rVV10": 51.0, "r²SCAN": 48.7, "PBEsol": 51.7, "LDA": 53.8}, {"member": "2%", "r²SCAN+rVV10": 47.4, "r²SCAN": 44.8, "PBEsol": 48.3, "LDA": 50.8}, {"member": "3%", "r²SCAN+rVV10": 41.8, "r²SCAN": 37.0, "PBEsol": 42.7, "LDA": 46.7}]}, {"quantity": "the polarisation that reverses across the cation planes, in μC/cm²", "methods_and_checks": ["DFT, from structures that the learned potential PET-MAD proposed. Each semilocal functional has its own relaxations, and any other method is a single point on those of r²SCAN+rVV10. A film is a bulk cell, strained from its own composition's stress-free polar phase. The nearest checks against measurements follow, for r²SCAN+rVV10. The polarisation by the tetragonal route, against spontaneous ones inferred from Y-doped HfO2 films: 12% off on 3 values (mark 20%). This met our marks. That polarisation, against √3 times the remanent one of (111) HfO2 films with Ce, Y or Zr: 2.1 times as large on 5 values (mark 20%); the changes are 46% off; 2 of 2 go the right way. This missed our marks. A remanent value counts only the part of a film that is polar and switches."], "members": [{"member": "-3%", "r²SCAN+rVV10": 63.3, "r²SCAN": 64.9, "PBEsol": 63.4, "LDA": 63.1}, {"member": "-2%", "r²SCAN+rVV10": 64.2, "r²SCAN": 65.7, "PBEsol": 64.1, "LDA": 64.0}, {"member": "-1%", "r²SCAN+rVV10": 65.2, "r²SCAN": 66.5, "PBEsol": 65.1, "LDA": 65.0}, {"member": "0%", "r²SCAN+rVV10": 66.4, "r²SCAN": 67.8, "PBEsol": 66.2, "LDA": 66.1}, {"member": "1%", "r²SCAN+rVV10": 67.9, "r²SCAN": 69.5, "PBEsol": 67.7, "LDA": 67.5}, {"member": "2%", "r²SCAN+rVV10": 70.2, "r²SCAN": 72.2, "PBEsol": 69.9, "LDA": 69.3}, {"member": "3%", "r²SCAN+rVV10": 74.5, "r²SCAN": 78.6, "PBEsol": 74.2, "LDA": 72.2}], "agreement": {"margin": 0.3, "all methods": {"on_each_member's_sign": {"agree": 7, "disagree": 0}, "on_each_pair's_order": {"agree": 21, "disagree": 0}}, "r²SCAN against r²SCAN+rVV10": {"on_each_member's_sign": {"agree": 7, "disagree": 0}, "on_each_pair's_order": {"agree": 21, "disagree": 0}, "mean_difference": 1.93, "mean_absolute_difference_in_changes_between_members_as_percent_of_their_mean_size": 20.1}, "PBEsol against r²SCAN+rVV10": {"on_each_member's_sign": {"agree": 7, "disagree": 0}, "on_each_pair's_order": {"agree": 21, "disagree": 0}, "mean_difference": -0.157, "mean_absolute_difference_as_percent_of_the_mean_size": 0.3, "mean_absolute_difference_in_changes_between_members_as_percent_of_their_mean_size": 3.5}, "LDA against r²SCAN+rVV10": {"on_each_member's_sign": {"agree": 7, "disagree": 0}, "on_each_pair's_order": {"agree": 21, "disagree": 0}, "mean_difference": -0.643, "mean_absolute_difference_as_percent_of_the_mean_size": 1.0, "mean_absolute_difference_in_changes_between_members_as_percent_of_their_mean_size": 16.4}}}]}